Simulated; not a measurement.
{"formula": "CsRb2TlBr4", "space_group": "P2/m", "property": "orbital make-up of the electronic states", "method": {"name": "r²SCAN+rVV10, with Löwdin's projections of the states", "program": "our DFT code", "known_error": "In our tests on 61 crystals, our DFT code and VASP agreed within 0.05 eV on a centre and 1 point on a share nine times in ten, but another choice of orbitals often changes a share by 10 to 60% of itself, and typically moves a centre by 0.1 eV, or by 0.3 for an early metal's d and 0.7 for a metal's p."}, "notes": ["Our DFT code projects the states on free atoms' orbitals, made orthogonal by Löwdin's method, and our own script averages over energy, so counts and shares are approximate.", "A shell's centre is the mean energy of the middle 80% of its filled states, over all its element's atoms, and its marks are the means around their 10% and 90% points. Its count includes its share of the bonds, so a formally empty shell has one too.", "Energies are from the valence-band top, and states are counted down to −17 eV. A shell may have gaps between its marks, so its centre is a mean and needn't be a level. Weight in a distant band can pull a mark far out, and the centre too.", "The shares of the highest filled and the lowest empty state are means over any states that are degenerate with them. Those within 0.3 eV can differ, since a flatter band nearby can outweigh that state.", "The rest of the states lies in shells that aren't named, such as most elements' outer s, or in no orbital, as between the atoms. Most metals' empty p shells aren't projected on, so their neighbours' counts and shares take in part of that weight.", "The empty d shell of Cs isn't projected on, so the other atoms' shares take in part of that weight.", "These states are calculated without spin–orbit coupling, which would split Br 4p, Cs 5p, Rb 4p and Tl 6p.", "The remaining notes are on the crystal's structure and ground state.", "Without spin–orbit coupling, the gap in r²SCAN+rVV10 of a halide of Tl or Pb is typically about 10% too narrow.", "With spin–orbit coupling a gap in r²SCAN+rVV10 is usually too narrow, so it needn't be nearer the real one than the gap without."], "structure": {"cell": {"a": 8.413, "b": 4.859, "c": 8.446, "beta": 109.34}, "sites": [["Cs", "1a", 0, 0, 0], ["Rb", "1f", 0, 0.5, 0.5], ["Rb", "1g", 0.5, 0, 0.5], ["Tl", "1e", 0.5, 0.5, 0], ["Br", "2m", 0.2608, 0, 0.7501], ["Br", "2n", 0.2647, 0.5, 0.2578]], "relaxed_in": "r²SCAN+rVV10", "starting_structure": "a calculated one from the Alexandria database"}, "values": {"filled_shells": {"Cs 5p": {"electrons_per_atom": 6.0, "centre_eV": -6.63, "lower_mark_eV": -6.7, "upper_mark_eV": -6.5}, "Rb 4p": {"electrons_per_atom": 6.0, "centre_eV": -9.23, "lower_mark_eV": -9.5, "upper_mark_eV": -9.0}, "Tl 6s": {"electrons_per_atom": 2.0, "centre_eV": -3.25, "lower_mark_eV": -3.9, "upper_mark_eV": -0.1}, "Tl 6p": {"electrons_per_atom": 0.8, "centre_eV": null, "lower_mark_eV": null, "upper_mark_eV": -1.0}, "Br 4p": {"electrons_per_atom": 5.7, "centre_eV": -0.91, "lower_mark_eV": -1.5, "upper_mark_eV": -0.5}}, "shares_within_0.3_eV_of_the_valence_band_top_percent": {"Br 4p": 76, "Tl 6s": 22, "the rest": 3}, "shares_within_0.3_eV_of_the_conduction_band_bottom_percent": {"Tl 6p": 63, "Br 4p": 5, "the rest": 32}, "shares_of_the_highest_filled_state_percent": {"Br 4p": 78, "Tl 6s": 21, "the rest": 2}, "shares_of_the_lowest_empty_state_percent": {"Tl 6p": 60, "Br 4p": 4, "the rest": 36}}, "ground_state": {"method": "r²SCAN+rVV10", "program": "our DFT code", "energy_above_hull_meV_per_atom": 31, "magnetic_order": "none"}, "notes_on_the_results": {"notes": ["Part of Tl 6p lies far down, among the s bands, which pull its lower mark down to −13.2 eV, and can pull its centre too, which comes out at −2.83 eV, so neither is given as a value.", "The highest energy at which Cs 5p holds most of the states is −6.51 eV, and the next band begins 2.60 eV above that. The highest energy at which Rb 4p holds most of the states is −8.96 eV, and the next band begins 2.20 eV above that."]}, "run_times": {"this_property": ["Our DFT code, r²SCAN+rVV10 single point with density of states (8 atoms, 80 k-points, 588-point k-mesh for the density of states): 46 s on 16 vCPUs (Intel Xeon)."]}}